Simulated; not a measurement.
{"formula": "ZnInAsTe", "space_group": "R3m", "property": "core-level binding energy in X-ray photoemission", "of": {"line": "In 3d5/2"}, "method": {"name": "HSE06 without the valence electrons' spin–orbit coupling, with a core electron taken out of one atom in a supercell of 48 atoms, and the valence electrons relaxed (ΔSCF)", "program": "dft", "known_error": "In our tests without moments, this calculation in HSE06 put 15 measured lines of elements past Ti too low by 0.4 to 2.8 eV, so only differences between one element's crystals should be set against measurements."}, "notes": ["The hole leaves the supercell charged. The DFT code adds 0.18 eV for its periodic images, with the electrons' permittivity of 10.0 to 10.3 that it gives in r²SCAN.", "Counted from the valence band's top, an energy tells as much of that top as of the atom's charge, and a spectrum that is counted from the Fermi level would lie higher.", "If the valence band's top is mainly of the p states of Te, spin–orbit coupling would raise it, and the energy with it, by tenths of an eV.", "The energies are the calculation's own, with no measured line to set their scale. In the supercell, the DFT code's search for a lower state of the electrons was off. Satellites, vibrations and surfaces are left out.", "The remaining notes are on the crystal's structure and ground state.", "Without spin–orbit coupling, a narrow gap in r²SCAN+rVV10 of a compound of Sb, Te, Hg or Tl can be too wide as well as too narrow.", "With spin–orbit coupling a gap in r²SCAN+rVV10 is usually too narrow, so it needn't be nearer the real one than the gap without."], "structure": {"cell": {"a": 4.303, "c": 21.095}, "sites": [["Zn", "3a", 0, 0, 0], ["In", "3a", 0, 0, 0.4875], ["As", "3a", 0, 0, 0.1149], ["Te", "3a", 0, 0, 0.6227]], "relaxed_in": "r²SCAN+rVV10", "starting_structure": "a calculated one, made by putting other elements into a structure from the Materials Project or the Crystallography Open Database and relaxing it with the learned potential PET-OMat"}, "values": {"binding_energy_from_the_valence_band_top_eV": 441.31, "counted_from": "the valence band's top"}, "ground_state": {"method": "r²SCAN+rVV10", "program": "dft", "energy_above_hull_meV_per_atom": 10, "magnetic_order": "none"}, "notes_on_the_results": {"notes": ["The same calculation in plain r²SCAN gives 443.88 eV. Part of that difference is the core's own, and alike in all of the element's crystals."]}, "run_times": {"this_property": ["HSE06 single point (4 atoms, 96 k-points): 12 s on 16 vCPUs (AMD EPYC).", "r²SCAN DFPT permittivity and Born charges with their ground state (4 atoms, 256 k-points, 256-point k-mesh for the density and further k-points of its own for the field's response): 95 s on 4 vCPUs (AMD EPYC).", "pydefect, image-charge correction: 2 s on 4 vCPUs (Intel Xeon).", "HSE06 ΔSCF core-level binding energy from a ground state and a spin-polarised core-hole run (48 atoms, 8 k-points): 32 min on 32 vCPUs (AMD EPYC).", "r²SCAN+rVV10 single point (4 atoms, 96 k-points): 11 s on 4 vCPUs (AMD EPYC).", "r²SCAN single point (4 atoms, 96 k-points): 9 s on 4 vCPUs (AMD EPYC).", "r²SCAN ΔSCF core-level binding energy from a ground state and a spin-polarised core-hole run (48 atoms, 8 k-points): 1.7 min on 16 vCPUs (AMD EPYC).", "Together these used 18 vCPU-hours."]}}